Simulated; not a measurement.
{"formula": "Y4Si2O7S3", "space_group": "I4_1/amd", "property": "point defect", "of": {"defect": "Mg on Y's site", "site": ["Y", "16h", 0, 0.0136, 0.3409]}, "method": {"name": "HSE06 supercell at one k-point, with the atoms held where r²SCAN left them after a search in PBEsol, and corrected for its size", "program": "VASP 6.6.1, with our DFT code for the band gap and the permittivities, and pydefect 0.10.1 for the correction", "known_error": "Only two deep acceptors' levels were checked, which were 0.06 and 0.13 eV deeper than measured; it binds localised holes less deeply than our study in r²SCAN, by up to 2 eV in the widest gaps."}, "notes": ["Charges from +1 to −1 were calculated, in a supercell of 64 atoms whose images lie 10.7 Å apart. There, at one mean-value k-point, away from Γ, VASP relaxed twelve defect structures with PBEsol, and then, with r²SCAN, the best at each charge that the defect held. A relaxation stops, often at its first step in the second functional, once it is predicted to gain under 4 meV more in the first or 8 meV in the second, and that gain is counted. One that runs out of steps may have up to 50 meV left. The size correction (after Kumagai and Oba) uses a static permittivity of 16.4 to 19.5 by axis. Of two sites it is on the one that is lowest at a charge of −1, by 0.33 eV in PBEsol. Its other charges were started only there, and on another site its levels may differ.", "Only the nearest neighbours are listed, so longer bonds may be left out.", "The remaining notes are on the crystal's structure and ground state.", "The gap in r²SCAN is typically 20 to 30% too narrow, by our tests."], "caution": "Some of these results are doubtful; see the notes after them.", "structure": {"origin_choice": 2, "cell": {"a": 11.674, "c": 13.638}, "sites": [["Y", "16g", 0.1718, 0.4218, 0.875], ["Y", "16h", 0, 0.0136, 0.3409], ["Si", "16h", 0, 0.1249, 0.0961], ["O", "8e", 0, 0.25, 0.1482], ["O", "16h", 0, 0.0178, 0.1738], ["O", "32i", 0.1224, 0.1089, 0.0415], ["S", "4a", 0, 0.75, 0.125], ["S", "4b", 0, 0.25, 0.375], ["S", "16f", 0.3535, 0, 0]], "relaxed_in": "r²SCAN", "starting_structure": "a measured one from the Crystallography Open Database"}, "values": {"host_band_gap_eV": 3.53, "stable_charges": [0, -1], "further_charges_may_be_stable": true, "transition_levels": [{"charges": "0/-1", "above_valence_band_eV": null, "below_conduction_band_eV": null}]}, "ground_state": {"method": "r²SCAN", "program": "our DFT code", "energy_above_hull_meV_per_atom": 0, "magnetic_order": "none"}, "notes_on_the_results": {"notes": ["VASP then ran HSE06 on two of the defect's structures and on the perfect cell, with the atoms held. Those are the states that were stable in r²SCAN or might become so, and the hybrid hasn't tested any other charge. The valence-band top is the perfect cell's highest level, moved by r²SCAN's step from its k-point to the true top, and the gap of 3.5 eV is HSE06's by our DFT code.", "As the Fermi level rises through the gap, the defect's charge goes from 0 to −1. (0/−1) isn't settled: at a charge of 0, the study in r²SCAN, with self-interaction taken out, traps its hole, and the hybrid binds it less than that study does, and by under 0.6 eV if at all, on a structure from that study. It isn't known whether the defect can turn positive.", "Counting from the valence-band top, the study from r²SCAN's energies, in the same gap, has (0/−1) at 0.93 eV. That study's energy at a charge of 0 isn't plain r²SCAN's, whose self-interaction tends to spread a carrier. The trapped hole's energy is taken from its orbital, as calculated in the same structure without that carrier.", "At a charge of −1, it has 2 O at 2.06 to 2.22 Å and 3 S at 2.62 to 2.73 Å, where Y had 3 O at 2.28 to 2.43 Å and 3 S at 2.77 to 2.80 Å (of which 1 O is now 3.29 Å away and 1 S is now 3.23 Å away), and lies 0.6 Å off the site.", "With self-interaction taken out, the study in r²SCAN traps a hole 0.93 eV from the valence-band top, at a charge of 0. Methods can differ by half an eV or more on such a carrier, even on one structure.", "These further numbers aren't settled. A state at a charge of 0 isn't counted, since a carrier is bound less than in r²SCAN with its self-interaction taken out. If it is counted, then by HSE06's own states, at 0 and −1, (0/−1) lies 0.50 eV above the valence-band top.", "No starting structure put a second hole into the first one's distortion, so a state with two may lie lower than any here, which would deepen its level or add one.", "HSE06 often makes so wide a gap too narrow, by a few tenths of an eV or, in the widest, by over 2 eV, so levels may lie further from one edge or both than is given, and one just inside the true gap may be missed."]}, "run_times": {"this_property": ["Our DFT code, r²SCAN single point (64 atoms, 16 k-points): 24 s on 4 vCPUs (Intel Xeon 6975P-C).", "Our DFT code, HSE06 single point with band energies (64 atoms, 16 k-points, bands at 1 k-point): 4.5 min on 32 vCPUs (AMD EPYC).", "Our DFT code, r²SCAN single point with band energies (64 atoms, 3×3×3 k-mesh, bands at 4 k-points): 14 s on 16 vCPUs (AMD EPYC).", "Our DFT code, r²SCAN DFPT Γ-point phonons, permittivity and Born charges with their ground state (64 atoms, 16 k-points, further k-points of its own for the field's response): 3.7 min on 16 vCPUs (AMD EPYC).", "pydefect, finite-size charge corrections, 25 runs: 2 to 3 s each on 4 vCPUs (AMD EPYC), summing to 56 s.", "Its runs, timed or not, include those on the perfect crystal, and the semilocal search for the defect's structures."]}}